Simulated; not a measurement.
{"formula": "C19H13NO", "space_group": "P-1", "property": "Bader charges", "method": {"name": "r²SCAN+rVV10, with Bader's analysis of the density", "program": "our DFT code", "known_error": "In our tests on over 100 crystals, our DFT code's and VASP's mean charges of an element differed by 0.01 e in the median, and by about 0.3 e at most, in perchlorates, where our DFT code's match a calculation with all the electrons."}, "notes": ["Sites are numbered by element in the order of the structure's list, and are given only where an element's atoms differ by 0.05 e or more.", "A Bader charge is not an oxidation state: in a salt it's usually smaller, and in an alloy it also counts how the atoms share the space.", "Our own script averages the atoms' charges, and gives any maximum of the density on a bond between two like atoms of a non-metal or metalloid to those atoms.", "The remaining notes are on the crystal's structure and ground state.", "In a crystal of molecules, the gap in r²SCAN+rVV10 was typically 35 to 45% narrower than by G₀W₀ in our tests."], "structure": {"cell": {"a": 8.392, "b": 8.935, "c": 9.286, "alpha": 67.39, "beta": 78.17, "gamma": 77.56}, "sites": [["C", "2i", 0.0024, 0.179, 0.2967], ["C", "2i", 0.014, 0.9542, 0.7408], ["C", "2i", 0.0362, 0.2272, 0.8132], ["C", "2i", 0.0485, 0.3643, 0.8477], ["C", "2i", 0.1143, 0.9115, 0.2798], ["C", "2i", 0.143, 0.1831, 0.3489], ["C", "2i", 0.1619, 0.9512, 0.8014], ["C", "2i", 0.1643, 0.092, 0.8433], ["C", "2i", 0.181, 0.3636, 0.9147], ["C", "2i", 0.221, 0.6321, 0.2928], ["C", "2i", 0.227, 0.5375, 0.451], ["C", "2i", 0.2596, 0.9184, 0.3289], ["C", "2i", 0.273, 0.0524, 0.3621], ["C", "2i", 0.297, 0.0951, 0.9123], ["C", "2i", 0.3058, 0.2279, 0.9494], ["C", "2i", 0.3335, 0.5925, 0.1759], ["C", "2i", 0.3497, 0.4025, 0.493], ["C", "2i", 0.4536, 0.4555, 0.2189], ["C", "2i", 0.4631, 0.3617, 0.3768], ["H", "2i", 0.047, 0.5301, 0.1771], ["H", "2i", 0.1006, 0.7218, 0.7178], ["H", "2i", 0.138, 0.5714, 0.54], ["H", "2i", 0.155, 0.2859, 0.3784], ["H", "2i", 0.1875, 0.4704, 0.9408], ["H", "2i", 0.3251, 0.6698, 0.0536], ["H", "2i", 0.3612, 0.8189, 0.3387], ["H", "2i", 0.3561, 0.3309, 0.6166], ["H", "2i", 0.3867, 0.0573, 0.3973], ["H", "2i", 0.392, -0.0114, 0.9346], ["H", "2i", 0.4067, 0.2282, 1.0055], ["H", "2i", 0.44, 0.7427, 0.5934], ["H", "2i", 0.4574, 0.5792, 0.8693], ["O", "2i", 0.2778, 0.8358, 0.8176], ["N", "2i", 0.098, 0.7751, 0.2506]], "relaxed_in": "r²SCAN+rVV10", "starting_structure": "a measured one from the Crystallography Open Database"}, "values": {"mean_charges_e": {"C": 0.09, "H": 0.07, "O": -1.22, "N": -1.35}, "charges_of_unlike_sites_e": {"C1": -0.03, "C2": -0.01, "C3": 0.41, "C4": -0.03, "C5": 0.4, "C6": -0.02, "C7": 0.98, "C8": -0.03, "C9": -0.03, "C10": 0.31, "C11": -0.03, "C12": -0.02, "C13": -0.02, "C14": -0.04, "C15": -0.01, "C16": -0.05, "C17": -0.04, "C18": -0.03, "C19": -0.03, "H1": 0.07, "H2": 0.07, "H3": 0.06, "H4": 0.05, "H5": 0.06, "H6": 0.11, "H7": 0.06, "H8": 0.07, "H9": 0.06, "H10": 0.07, "H11": 0.06, "H12": 0.07, "H13": 0.08}, "mean_basin_volumes_Å3": {"C": 10.4, "H": 6.3, "O": 18.3, "N": 11.3}}, "ground_state": {"method": "r²SCAN+rVV10", "program": "our DFT code", "energy_above_hull_meV_per_atom": 178, "magnetic_order": "none"}, "notes_on_the_results": {"notes": ["The remaining notes are on the crystal's structure and ground state.", "Its volume ends 7% smaller than in the measured structure from which it began. The calculation leaves out thermal and zero-point expansion."]}, "run_times": {"this_property": ["Our DFT code, r²SCAN+rVV10 single point with Bader charges (68 atoms, 80 k-points): 54 s on 16 vCPUs (Intel Xeon)."]}}